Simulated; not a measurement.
{"material": "amorphous SiO₂/largely crystalline HfO₂ with an oxide layer of 50% Ce and 50% Cs, at 3.6×10¹⁴ cations/cm²", "family": "thinner and thicker dipole layers between amorphous silica and largely crystalline hafnia", "design": {"dopant": "Ce", "codopant": "Cs", "share": 50, "cations": 4}, "added_cations_1e14_per_cm2": {"Ce": 1.81, "Cs": 1.81}, "method": "Learned potentials made this structure. NEP89 quenched the two films, and PET-MAD relaxed them, and then, with every mass set to 25 u, melted the middle of the stack at 5000 K, held it at 3200 K for 4.5 ps, cooled it to 1400 K in 9 ps and then to 100 K, and relaxed it. r²SCAN at 500 eV (PAW, Γ point, dipole correction) then relaxed it for up to 12 steps, towards 0.12 eV/Å. Atoms tagged 0 stayed where the potentials put them, and those tagged 2 moved as one body. The undoped stacks' and crystalline oxides' values were calculated beforehand in the DFT code, with the same PAW files. A threshold shift is the vacuum step of a blank, which is the same stack with a layer of HfO₂, less this stack's. The blank's layer has as many cations as this one. What HSE06 adds to the blank is taken from a blank with eight. No cell was tested for whether bonds still join the silica to the hafnia.", "check_against_measurements": "At this dose the method failed its check. With La, Al and Y, mean shifts from the blank were 0.165 V off, where predicting no shift gives 0.166, though the three came out in the measured order. From the stack with no layer, which wasn't the check's zero, they were 0.05 V off. The measured values were interpolated or scaled from other doses, and the other elements and quantities are unchecked at this one. No measured shift was compared for Ce. No measured shift was compared for Cs.", "limits": "There is no silicon channel, gate metal or fixed charge, and the layer was put at the interface by hand. The potentials have no explicit long-range electrostatics. PET-MAD's energies favour large dipoles more than r²SCAN's do, so it probably exaggerates differences between layers. The slab's free faces can set its gap. The melt's height is fixed by an assumed volume for each oxide, which the added thickness mostly repeats.", "note": "This is one small glass. Its step scatters from glass to glass by 0.6 to 1.2 V, depending on the layer, so only the mean of many is a prediction. A state's shares are as the DFT code divides it among the atoms, and another division would give other shares.", "zero_of_the_shifts": "The blank only adds HfO₂ to HfO₂, which should shift nothing, yet its vacuum step lies 0.21 ± 0.05 V from that of the stack with no layer, for an unknown cause. So the zero of these shifts is unsure by about that much, and those from the blank were mostly more negative than the measured ones.", "threshold_shift_of_all_cells_V": {"mean": -0.886, "standard_error": 0.075, "cells": 119, "mean_from_the_stack_with_no_layer": -0.658}, "r2SCAN": {"vacuum_step_hafnia_less_silica_eV": -0.316, "slab_gap_eV": 1.1, "highest_filled_state_shares": {"O": 0.95, "Si": 0.0, "Hf": 0.04, "Ce": 0.0, "Cs": 0.0}, "lowest_empty_state_shares": {"O": 0.04, "Si": 0.0, "Hf": 0.0, "Ce": 0.95, "Cs": 0.0}, "threshold_shift_V": -1.216, "largest_force_left_eV_per_angstrom": 0.103, "dopants": {"Ce": {"effective_coordination_number": 4.39, "oxygen_bond_angstrom": 2.214, "share_of_its_oxygens_on_Si": 0.4, "share_of_its_oxygens_on_Hf": 0.9}, "Cs": {"effective_coordination_number": 10.81, "oxygen_bond_angstrom": 3.265, "share_of_its_oxygens_on_Si": 0.86, "share_of_its_oxygens_on_Hf": 0.38}}, "Si_O_Si_bridges": 41, "oxygens_on_one_Si": 14, "O_O_bonds": 0}, "structure_from_the_learned_potentials": {"cell_angstrom": [10.5, 10.5, 28.0], "elements": "O O O O O O Si O Si Si Si O O O O O Si Si Si O O O O O O Si Si Si O O O Si O O O O Si O O O O Si O O O O Si Si O O Si Si O O Si O O O O O Si Si Si Si O O O Si O O O Si O O Hf O O Hf Hf Hf O O O Hf O O O O Hf O O O Hf O O Hf O O O O Hf O Hf O O Hf O O O O O O Hf Hf Hf O Hf Hf O O O Hf Hf O Hf O O O Hf O Hf O O O O O O O O Hf Hf O O Hf O O O Ce Cs O Cs O Ce", "tags": "010001100100101110101101100111011110100001101111011100001100000110101010222211121121122122122121222111221222211122111111122211121211212121222211111111111", "positions_angstrom": [[2.609, 7.785, 8.235], [1.643, 5.626, 14.067], [5.663, 5.964, 8.452], [4.306, 8.141, 6.286], [8.296, 1.01, 6.123], [6.435, 5.816, 13.38], [7.617, 8.322, 10.699], [8.242, 5.737, 7.447], [5.286, 4.387, 8.385], [9.0, 2.366, 10.945], [10.488, 8.053, 6.4], [6.395, 3.799, 7.376], [4.095, 1.519, 14.098], [2.153, 3.563, 5.666], [5.406, 3.722, 9.836], [1.196, 9.855, 9.429], [10.451, 7.818, 11.9], [8.825, 5.439, 5.96], [1.24, 8.26, 9.099], [3.838, 4.085, 7.723], [5.243, 1.046, 10.327], [2.134, 4.886, 16.674], [0.274, 1.742, 5.956], [7.368, 2.344, 11.093], [5.628, 8.082, 14.4], [6.728, 1.001, 6.453], [0.624, 3.317, 6.201], [4.354, 8.29, 15.385], [7.673, 7.027, 9.724], [9.616, 0.846, 10.69], [6.477, 1.127, 8.081], [5.924, 0.092, 9.208], [9.126, 8.517, 11.228], [7.044, 9.654, 9.94], [4.995, 2.892, 12.186], [6.797, 8.0, 7.47], [0.501, 3.459, 9.366], [1.538, 8.068, 5.882], [9.853, 0.628, 8.151], [2.889, 5.972, 6.211], [6.051, 10.086, 6.029], [3.196, 0.547, 15.037], [1.191, 1.969, 9.555], [4.785, 4.361, 5.306], [1.686, 0.845, 14.593], [1.051, 4.446, 10.52], [3.85, 2.963, 13.372], [0.235, 0.662, 9.494], [9.567, 6.902, 5.662], [9.381, 3.248, 9.63], [6.737, 7.387, 13.434], [2.128, 6.056, 15.547], [9.976, 4.324, 5.631], [4.895, 9.647, 8.351], [7.15, 6.618, 8.264], [6.222, 2.207, 5.469], [2.385, 3.28, 12.796], [9.533, 9.084, 16.351], [7.487, 4.775, 5.197], [0.604, 3.731, 7.755], [3.409, 4.463, 6.189], [5.507, 8.925, 7.032], [6.265, 3.812, 5.756], [5.77, 2.506, 10.847], [3.559, 6.869, 15.46], [0.049, 7.833, 8.052], [9.724, 2.991, 12.228], [2.859, 7.511, 6.651], [10.199, 6.282, 12.419], [9.984, 9.557, 6.051], [6.558, 8.025, 11.91], [9.77, 0.587, 6.544], [8.924, 3.493, 20.789], [1.931, 8.744, 20.796], [7.174, 10.157, 21.274], [3.674, 1.098, 22.803], [7.322, 4.436, 19.129], [0.677, 4.344, 12.61], [2.033, 0.667, 18.212], [5.426, 2.245, 22.377], [7.024, 10.091, 18.959], [3.74, 5.056, 19.154], [3.68, 8.789, 22.754], [0.277, 9.991, 14.911], [0.328, 8.698, 13.248], [1.928, 6.022, 20.986], [7.177, 6.348, 22.798], [0.776, 2.335, 18.281], [7.176, 4.907, 21.272], [1.927, 3.494, 20.791], [9.475, 0.955, 14.876], [5.429, 3.491, 20.79], [3.676, 10.157, 21.277], [6.744, 10.414, 16.341], [8.926, 8.742, 20.792], [6.117, 4.674, 15.056], [0.178, 6.348, 22.8], [5.425, 0.77, 20.988], [7.177, 1.099, 22.798], [9.04, 4.246, 17.068], [9.038, 2.826, 15.502], [3.381, 2.555, 18.509], [8.925, 2.245, 22.374], [3.678, 3.54, 22.748], [2.279, 7.48, 18.322], [1.928, 7.493, 22.378], [1.927, 0.772, 20.988], [0.176, 1.1, 22.801], [3.678, 6.346, 22.799], [9.344, 7.096, 18.042], [4.341, 4.125, 14.368], [7.233, 3.075, 14.881], [0.176, 10.159, 21.276], [3.677, 4.907, 21.272], [9.345, 3.218, 18.724], [5.7, 4.719, 17.012], [5.318, 0.148, 17.778], [2.02, 4.047, 18.482], [7.617, 6.046, 15.77], [1.39, 9.893, 16.722], [3.575, 0.805, 16.605], [5.427, 7.494, 22.374], [1.926, 2.245, 22.376], [0.176, 8.79, 22.752], [5.274, 3.607, 18.613], [6.01, 1.946, 18.04], [4.706, 8.723, 16.898], [8.926, 0.769, 20.986], [0.491, 8.261, 17.819], [5.425, 8.742, 20.789], [7.734, 5.976, 17.775], [3.672, 10.179, 19.068], [5.427, 6.019, 20.984], [0.939, 7.157, 15.981], [7.174, 8.79, 22.748], [1.056, 7.657, 10.628], [7.176, 3.541, 22.75], [8.214, 7.838, 13.872], [0.174, 3.541, 22.747], [0.176, 4.909, 21.273], [8.927, 7.494, 22.377], [8.927, 6.021, 20.986], [0.39, 10.006, 19.011], [8.301, 10.311, 17.432], [9.947, 4.274, 14.438], [8.847, 1.716, 17.421], [3.534, 9.489, 14.66], [9.606, 6.484, 14.785], [3.862, 6.109, 11.486], [0.184, 4.682, 19.178], [6.86, 0.351, 13.458], [6.233, 7.069, 18.455], [4.266, 7.471, 18.831]]}, "structure_after_r2SCAN": {"cell_angstrom": [10.5, 10.5, 28.0], "elements": "O O O O O O Si O Si Si Si O O O O O Si Si Si O O O O O O Si Si Si O O O Si O O O O Si O O O O Si O O O O Si Si O O Si Si O O Si O O O O O Si Si Si Si O O O Si O O O Si O O Hf O O Hf Hf Hf O O O Hf O O O O Hf O O O Hf O O Hf O O O O Hf O Hf O O Hf O O O O O O Hf Hf Hf O Hf Hf O O O Hf Hf O Hf O O O Hf O Hf O O O O O O O O Hf Hf O O Hf O O O Ce Cs O Cs O Ce", "tags": "010001100100101110101101100111011110100001101111011100001100000110101010222211121121122122122121222111221222211122111111122211121211212121222211111111111", "positions_angstrom": [[2.609, 7.785, 8.235], [1.838, 5.503, 13.806], [5.663, 5.964, 8.452], [4.306, 8.141, 6.286], [8.296, 1.01, 6.123], [6.415, 5.686, 13.167], [7.678, 8.302, 10.637], [8.242, 5.737, 7.447], [5.286, 4.387, 8.385], [9.032, 2.32, 10.933], [10.488, 8.053, 6.4], [6.395, 3.799, 7.376], [4.185, 1.293, 13.873], [2.153, 3.563, 5.666], [5.431, 3.693, 9.811], [1.202, 9.817, 9.434], [10.479, 7.678, 11.809], [8.825, 5.439, 5.96], [1.248, 8.233, 9.085], [3.838, 4.085, 7.723], [5.273, 1.014, 10.327], [2.239, 4.653, 16.402], [0.274, 1.742, 5.956], [7.406, 2.312, 11.04], [5.745, 7.951, 14.271], [6.728, 1.001, 6.453], [0.624, 3.317, 6.201], [4.44, 8.103, 15.204], [7.733, 6.992, 9.693], [9.643, 0.801, 10.681], [6.477, 1.127, 8.081], [5.948, 0.073, 9.2], [9.194, 8.467, 11.15], [7.099, 9.634, 9.883], [5.07, 2.891, 12.151], [6.797, 8.0, 7.47], [0.536, 3.413, 9.346], [1.538, 8.068, 5.882], [9.853, 0.628, 8.151], [2.889, 5.972, 6.211], [6.051, 10.086, 6.029], [3.291, 0.336, 14.833], [1.219, 1.922, 9.515], [4.785, 4.361, 5.306], [1.789, 0.71, 14.433], [1.127, 4.396, 10.469], [3.886, 2.792, 13.286], [0.251, 0.625, 9.485], [9.567, 6.902, 5.662], [9.426, 3.212, 9.632], [6.802, 7.239, 13.277], [2.276, 5.856, 15.319], [9.976, 4.324, 5.631], [4.895, 9.647, 8.351], [7.15, 6.618, 8.264], [6.222, 2.207, 5.469], [2.427, 3.075, 12.686], [9.665, 8.869, 16.08], [7.487, 4.775, 5.197], [0.604, 3.731, 7.755], [3.409, 4.463, 6.189], [5.507, 8.925, 7.032], [6.265, 3.812, 5.756], [5.813, 2.48, 10.813], [3.717, 6.647, 15.27], [0.049, 7.833, 8.052], [9.748, 2.91, 12.232], [2.859, 7.511, 6.651], [10.221, 6.153, 12.324], [9.984, 9.557, 6.051], [6.595, 7.973, 11.806], [9.77, 0.587, 6.544], [9.059, 3.214, 20.504], [2.066, 8.466, 20.511], [7.309, 9.879, 20.99], [3.809, 0.82, 22.518], [7.438, 4.188, 18.877], [0.777, 4.236, 12.53], [2.169, 0.444, 17.984], [5.561, 1.966, 22.092], [7.163, 9.874, 18.705], [3.868, 4.811, 18.865], [3.815, 8.511, 22.469], [0.386, 9.853, 14.699], [0.441, 8.537, 13.121], [2.062, 5.744, 20.702], [7.312, 6.07, 22.514], [0.904, 2.094, 17.974], [7.311, 4.629, 20.988], [2.062, 3.216, 20.507], [9.565, 0.788, 14.603], [5.564, 3.212, 20.505], [3.81, 9.878, 20.993], [6.852, 10.146, 16.109], [9.061, 8.463, 20.508], [6.184, 4.479, 14.813], [0.312, 6.07, 22.516], [5.56, 0.492, 20.704], [7.311, 0.821, 22.514], [9.075, 4.001, 16.824], [9.133, 2.652, 15.235], [3.512, 2.303, 18.267], [9.06, 1.967, 22.089], [3.812, 3.261, 22.463], [2.377, 7.19, 18.046], [2.063, 7.215, 22.094], [2.062, 0.493, 20.703], [0.31, 0.821, 22.516], [3.813, 6.068, 22.514], [9.463, 6.817, 17.599], [4.339, 3.89, 14.369], [7.342, 2.922, 14.591], [0.311, 9.88, 20.992], [3.812, 4.629, 20.988], [9.463, 2.968, 18.452], [5.875, 4.52, 16.784], [5.454, -0.07, 17.567], [2.144, 3.796, 18.209], [7.699, 5.846, 15.501], [1.518, 9.661, 16.491], [3.709, 0.575, 16.386], [5.562, 7.216, 22.09], [2.061, 1.966, 22.092], [0.31, 8.512, 22.467], [5.409, 3.358, 18.356], [6.152, 1.738, 17.709], [4.776, 8.529, 16.714], [9.061, 0.49, 20.701], [0.623, 8.038, 17.568], [5.56, 8.464, 20.505], [7.8, 5.716, 17.508], [3.801, 9.913, 18.818], [5.562, 5.741, 20.699], [1.108, 6.974, 15.743], [7.309, 8.512, 22.464], [1.094, 7.557, 10.564], [7.311, 3.263, 22.466], [8.298, 7.656, 13.69], [0.308, 3.263, 22.463], [0.311, 4.631, 20.989], [9.062, 7.216, 22.093], [9.062, 5.742, 20.702], [0.498, 9.763, 18.752], [8.422, 10.082, 17.168], [10.122, 4.197, 14.363], [8.98, 1.475, 17.132], [3.584, 9.264, 14.449], [9.688, 6.384, 14.705], [3.857, 6.143, 11.44], [0.308, 4.421, 18.887], [6.918, 0.192, 13.283], [6.36, 6.876, 18.184], [4.369, 7.233, 18.597]]}, "run_times": ["melt and quench of 2 cells with the learned potential PET-MAD, 64 runs (153 atoms): 3,071 to 5,132 s each on 4 vCPUs (AMD EPYC, Intel Xeon).", "r²SCAN relaxation, 125 runs (153 atoms): 310 to 4,930 s each on 16 vCPUs (AMD EPYC, Intel Xeon).", "HSE06 single point, 4 runs (153 atoms): 398 to 984 s each on 16 vCPUs (AMD EPYC, Intel Xeon).", "r²SCAN relaxation, with no result as it passed its time limit: 21,604 s on 16 vCPUs (AMD EPYC)."]}